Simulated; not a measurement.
{"formula": "RhSbO4", "space_group": "I4_1md", "property": "band gap", "method": {"name": "HSE06, without phonons or spin–orbit coupling, but for the values that name the coupling", "program": "dft"}, "notes": ["HSE06's band edges were sought on its k-mesh, at points where the ground state's bands lie at or near their edges, and where its own levels pointed to a narrower gap. So a place that symmetry doesn't fix is usually taken from those bands, and is only rough.", "The change that spin–orbit coupling makes to the gap is from HSE06 made self-consistent with it.", "Coordinates of k are in the reciprocal axes of the conventional cell."], "structure": {"cell": {"a": 6.553, "c": 6.245}, "sites": [["Rh", "4a", 0, 0, 0], ["Sb", "4a", 0, 0, 0.4926], ["O", "8b", 0, 0.192, 0.7406], ["O", "8b", 0, 0.1924, 0.2511]], "relaxed_in": "r²SCAN", "starting_structure": "a calculated one from the Materials Project"}, "values": {"band_gap_eV": 1.98, "gap_type": "indirect", "valence_top_at": "near k = (0, 0, 0.6)", "conduction_bottom_at": "Γ", "least_direct_gap_eV": 2.15, "least_direct_gap_at": "Γ", "band_gap_with_spin_orbit_eV": 1.98, "least_direct_gap_with_spin_orbit_eV": 2.14}, "ground_state": {"method": "r²SCAN", "program": "dft", "energy_above_hull_meV_per_atom": 0, "band_gap_eV": 0.74, "band_gap_with_spin_orbit_eV": 0.74, "magnetic_order": "none"}, "notes_on_the_results": {"notes": ["The remaining notes are on the crystal's structure and ground state.", "An estimate puts this formula's other structure higher. It rests on a stored DFT result in the DFT code's r²SCAN+D4, shifted by a fit to the scale of the DFT code's r²SCAN. Only the shift depends on a structure that a learned potential relaxed."], "on_the_method": {"known_error": "In our tests on 13 compounds of Ru, Rh or Os without moments, to which it gave under 2.3 eV, HSE06's gap was always wider than the measured one, by 0.35 eV on average."}}, "run_times": {"this_property": ["HSE06 single point with band energies, 2 runs (12 atoms): 11 s (3×3×3 k-mesh, bands at 1 k-point) and 42 s (5×5×5 k-mesh, bands at 8 k-points) on 16 vCPUs (AMD EPYC).", "HSE06+SOC single point with band energies (12 atoms, 3×3×3 k-mesh, bands at 1 k-point): 75 s on 16 vCPUs (AMD EPYC).", "Together these used 34 vCPU-minutes."]}}